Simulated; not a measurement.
{"formula": "RbGeClF2", "space_group": "P2_1/m", "property": "refractive index and optical absorption", "method": {"name": "r²SCAN+rVV10 by independent particles, moved to HSE06's gap, without excitons, local fields, phonons or spin–orbit coupling", "program": "dft", "known_error": "In our tests on 54 crystals with direct gaps over 1.2 eV, it missed the refractive index measured below the gap by 3% on average, while Abbe numbers were about a quarter too high, and absorption near the edge was often only half the measured."}, "notes": ["The onsets rest on HSE06's gap, which is too narrow in such halides, and leave out excitons, which lower a real edge and so take back part of that error. In our tests on five, that gap lay from 1.5 eV under the measured edge of absorption to 0.3 above it.", "Coordinates of k are in the reciprocal axes of the conventional cell.", "The remaining notes are on the crystal's structure and ground state.", "The gap of a halide in r²SCAN+rVV10 is typically 25 to 35% too narrow, by our tests."], "structure": {"cell": {"a": 5.433, "b": 5.992, "c": 7.259, "beta": 106.46}, "sites": [["Rb", "2e", 0.1642, 0.25, 0.3274], ["Ge", "2e", 0.3796, 0.25, 0.8718], ["Cl", "2e", 0.8101, 0.25, 0.8468], ["F", "4f", 0.2842, 0.0309, 0.6894]], "relaxed_in": "r²SCAN+rVV10", "starting_structure": "a calculated one, made by putting other elements into a structure from the Materials Project or the Crystallography Open Database and relaxing it with the learned potential PET-OMat"}, "values": {"refractive_index_at_long_wavelengths": 1.71, "electronic_permittivity": 2.91, "refractive_index_at_589_nm": 1.75, "refractive_index_at_589_nm_by_polarisation": {"perpendicular to the ab plane": 1.61, "along b": 1.69, "along a": 1.94}, "birefringence_at_long_wavelengths": 0.275, "birefringence_at_589_nm": 0.327, "abbe_number": 22, "onset_of_direct_absorption_at_1_per_μm_eV": 4.47, "onset_above_band_gap_eV": 0.02, "onset_of_direct_absorption_at_10_per_μm_eV": 4.85, "direct_absorption_at_589_nm_per_μm": 0, "efficiency_of_an_ideal_solar_cell_0.5_μm_thick_by_direct_absorption_percent": 0.0}, "ground_state": {"method": "r²SCAN+rVV10", "program": "dft", "energy_above_hull_meV_per_atom": 66, "magnetic_order": "none"}, "notes_on_the_results": {"notes": ["Every transition is moved up by 0.61 eV, which makes the least direct gap 4.47 eV, as in HSE06. That is also its band gap, to within 0.02 eV.", "The transition across r²SCAN+rVV10's least direct gap, at the zone-boundary point k = (0.5, 0, −0.5), is allowed: its Kane energy 2|p|²/m is 1.24 eV, as a mean over polarisations.", "Some polarisation reaches 1 per μm at 4.47 eV, and at 5.24 eV all of them do, a spread of 0.77 eV. The first polarisation lies along b and the last nearly perpendicular to the ab plane, 90° apart.", "Up to 11 eV, the mean ε₂, smoothed by 0.1 eV, has a peak of 4.5 at 5.0 eV."]}, "run_times": {"this_property": ["HSE06 single point with band energies (10 atoms, 24 k-points, bands at 5 k-points): 5 s on 16 vCPUs (AMD EPYC).", "r²SCAN+rVV10 single point with independent-particle optics (10 atoms, 72 k-points, 36-point k-mesh for the optics, 87 bands, k·p interpolation between the k-points): 57 s on 4 vCPUs (Intel Xeon).", "r²SCAN+rVV10 single point with independent-particle optics (10 atoms, 72 k-points, 1 k-point for the optics, 23 empty bands): 31 s on 4 vCPUs (Intel Xeon).", "Together these used 7.2 vCPU-minutes."]}}